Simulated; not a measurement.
{"formula": "SrAgF4", "space_group": "I4/mcm", "property": "lattice thermal conductivity", "of": {"temperature_K": 300}, "method": {"name": "the phonons' Boltzmann equation with three-phonon, four-phonon and isotope scattering but none by spins, and wave-like tunnelling between branches, on forces from r²SCAN", "program": "The DFT code, phono3py 4.13 and FourPhonon 1.3, with our own scripts for the force constants", "known_error": "In our test of r²SCAN near 300 K on 44 crystals that are bonded in three dimensions, it lay typically 13% above single crystals' measured values and 50% above polycrystals', and one in ten was off by a factor of 2. None of those was a metal or a magnet, or held hydrogen."}, "notes": ["The crystal is taken as perfectly ordered, and any mixing of its elements on one kind of site, as in a solid solution, would usually lower the conductivity, and greatly if their masses differ widely.", "The conductivity is a mean over directions, for the perfect lattice as it is at 0 K, whether or not that survives to this temperature.", "The force constants were fitted to the forces in 40 randomly displaced supercells, with Born charges found by perturbation theory with PBEsol+U, on the crystal as relaxed in that, with a U of 5 eV on Ag.", "The forces are those of the antiferromagnetic state that was calculated, at 0 K. Heat that the spins carry is left out, and so is their scattering of phonons. That scattering would lower the lattice's part, above all where the spins are disordered. In our test at 300 K, MnF₂, MnO and MnTe, and NiO and Fe₂O₃ with a U, came out at 0.7 to 1.4 times their measured conductivities, but Cr₂O₃ at 3.4 times.", "The strongest bonds set the cubic forces' share, which says little of a loosely held atom.", "The carriers' medians are weighted by the heat that each mode carries, and that of the free path needn't be the product of the other two. These medians follow whichever modes still carry the heat, so more scattering can raise them.", "Branches are counted from the lowest at each wavevector.", "The phonons' mesh has 810 wavevectors, and a listed mode's share of the heat is that of all its equivalent wavevectors together. The modes nearest Γ also stand for the longer waves that the mesh misses, so their shares, and those of the lowest frequencies, depend on the mesh. The four-phonon rates are sampled at random, so the lifetime and share of a mode that is scattered mostly that way can be far off.", "Tunnelling between branches is in the conductivity, and is left out of the shares of the heat and of the medians.", "The heat capacity and the diffusivity too are the vibrations' alone.", "Wavevectors q are in the reciprocal axes of the conventional cell.", "The remaining notes are on the crystal's structure and ground state.", "r²SCAN can choose the wrong magnetic order, or give one to a crystal that really has none."], "caution": "Some of these results are doubtful; see the notes after them.", "structure": {"cell": {"a": 5.756, "c": 11.136}, "sites": [["Ag", "4d", 0, 0.5, 0], ["Sr", "4a", 0, 0, 0.25], ["F", "16l", 0.1873, 0.6873, 0.129]], "relaxed_in": "r²SCAN", "starting_structure": "a calculated one, made by putting other elements into a structure from the Materials Project or the Crystallography Open Database and relaxing it with the learned potential PET-OMat"}, "values": {"conductivity_W_per_m_K": 3.3, "conductivity_by_axis_W_per_m_K": {"a": 3.0, "b": 3.0, "c": 3.9}, "isotopically_pure_conductivity_W_per_m_K": 3.3, "conductivity_in_100_nm_grains_W_per_m_K": 2.2, "conductivity_by_axis_within_one_100_nm_grain_W_per_m_K": {"a": 2.0, "b": 2.0, "c": 2.6}, "frequency_below_which_heat_is_carried_in_100_nm_grains_cm-1": {"50%": 50, "90%": 209}, "percent_of_heat_by_the_lowest_three_branches_in_100_nm_grains": 67, "lattice_thermal_diffusivity_mm2_per_s": 1.4, "isochoric_heat_capacity_MJ_per_m3_K": 2.41, "heat_carriers": {"median_free_path_nm": 42, "median_speed_km_per_s": 2.3, "median_lifetime_ps": 17, "percent_of_heat_capacity_that_carries_half_the_heat": 0.57}, "frequency_below_which_heat_is_carried_cm-1": {"50%": 40, "90%": 151}, "percent_of_heat_by_frequency_cm-1": {"0 to 25": 24, "25 to 50": 41, "50 to 75": 15, "75 to 100": 4, "100 to 125": 4, "125 to 150": 3, "150 to 175": 2, "175 to 200": 1, "200 to 225": 1, "225 to 250": 1, "over 250": 5}, "percent_of_heat_by_branch": {"1": 32, "2": 25, "3": 22, "4": 1, "5": 1, "6": 1, "7 to 36": 18}, "modes_that_carry_the_most_heat": [{"branch": 1, "at": "q = (1/9, 0, 1/5)", "equivalent_wavevectors": 8, "frequency_cm-1": 20, "speed_km_per_s": 2.3, "lifetime_ps": 94, "percent_of_heat": 5.6}, {"branch": 3, "at": "q = (1/9, 0, 0)", "equivalent_wavevectors": 4, "frequency_cm-1": 27, "speed_km_per_s": 4.2, "lifetime_ps": 42, "percent_of_heat": 5.1}, {"branch": 3, "at": "q = (1/9, 0, 1/5)", "equivalent_wavevectors": 8, "frequency_cm-1": 40, "speed_km_per_s": 4.4, "lifetime_ps": 18, "percent_of_heat": 3.9}, {"branch": 1, "at": "q = (1/9, 0, 0)", "equivalent_wavevectors": 4, "frequency_cm-1": 15, "speed_km_per_s": 2.4, "lifetime_ps": 88, "percent_of_heat": 3.4}, {"branch": 3, "at": "q = (0, 0, 1/5)", "equivalent_wavevectors": 2, "frequency_cm-1": 29, "speed_km_per_s": 4.8, "lifetime_ps": 42, "percent_of_heat": 3.1}, {"branch": 2, "at": "q = (1/9, 0, 1/5)", "equivalent_wavevectors": 8, "frequency_cm-1": 22, "speed_km_per_s": 2.5, "lifetime_ps": 38, "percent_of_heat": 2.7}, {"branch": 1, "at": "q = (1/9, 1/9, 1/5)", "equivalent_wavevectors": 8, "frequency_cm-1": 24, "speed_km_per_s": 2.2, "lifetime_ps": 47, "percent_of_heat": 2.3}, {"branch": 2, "at": "q = (1/9, 0, 0)", "equivalent_wavevectors": 4, "frequency_cm-1": 16, "speed_km_per_s": 2.5, "lifetime_ps": 54, "percent_of_heat": 2.3}], "heat_capacity_weighted_anharmonic_linewidth_percent_of_frequency": 3.4, "cubic_forces_at_classical_thermal_displacements_percent_of_harmonic": 24, "four_phonon_percent_of_heat_carrying_phonons_scattering": 16, "tunnelling_percent_of_conductivity": 8}, "ground_state": {"method": "r²SCAN", "program": "dft", "energy_above_hull_meV_per_atom": 0, "magnetic_order": "antiferromagnetic"}, "notes_on_the_results": {"notes": ["Those differ slightly, which adds to the error of any difference between the runs, and can by itself fail a check.", "The conductivity would be 20% higher without four-phonon scattering, and unchanged in the relaxation-time approximation.", "Our own correction for the longest sound waves, which phono3py's mesh samples poorly, gives 14% of the conductivity.", "The grains' walls are taken to scatter every phonon. The conductivity in grains includes 0.28 W/(m K) of tunnelling, which was calculated again with the walls' scattering added to the modes' widths. The values by axis within one grain include tunnelling.", "Tunnelling isn't calculated again for the mean values without four-phonon scattering and with one isotope of each element, but is held at 0.28 W/(m K).", "By the fitted force constants, the lowest optical mode at Γ is 83 cm⁻¹, moving the atoms mostly perpendicular to c, with 82% of its kinetic energy on Ag and 16% on F; and the lowest mode of the waves that double the cell, at q = (1/2, 1/2, 0), is 58 cm⁻¹, moving the atoms mostly perpendicular to c, with 75% of its kinetic energy on Ag and 19% on Sr. A mode can be low because its atoms are heavy, so these shares needn't show which atom is held most loosely.", "A separate calculation of its harmonic spectrum, by frozen waves, found no imaginary mode at its own wavevectors.", "The remaining notes are on the crystal's structure and ground state.", "Without a U, the gap in r²SCAN of a compound with moments on an open d shell can be several times too narrow."]}, "run_times": {"this_property": ["Drawing of randomly displaced supercells: 1 s on 4 vCPUs (Intel Xeon).", "r²SCAN single point, 43 runs (spin-polarised): from 22 s (72 atoms, 6 k-points) to 92 s (120 atoms, 4 k-points) on 16 vCPUs, summing to 35 min.", "r²SCAN single point (72 atoms, 2×2×2 k-mesh, spin-polarised): 1.9 min on 16 vCPUs (AMD EPYC).", "PBEsol+U single point, 5 runs (24 atoms, spin-polarised): from 10 s (16 k-points, light settings) to 26 s (100 k-points) on 4 vCPUs (AMD EPYC), summing to 85 s.", "PBEsol+U search for the lowest filling of the orbitals, 2 runs (24 atoms, 8 k-points, spin-polarised, light settings): 14 to 22 s each on 4 vCPUs (AMD EPYC).", "PBEsol+U relaxation (24 atoms, 32 k-points, spin-polarised, 5 steps): 11 s on 16 vCPUs (AMD EPYC).", "PBEsol+U single point with band energies, 2 runs (24 atoms, 100 k-points, spin-polarised): 18 s (bands at 29 k-points) and 19 s (bands at 43 k-points) on 16 vCPUs (AMD EPYC).", "PBEsol+U DFPT permittivity and Born charges with their ground state (24 atoms, 75 k-points, further k-points of its own for the field's response, spin-polarised): 49 s on 16 vCPUs (AMD EPYC).", "phono3py and FourPhonon, phonon Boltzmann transport with three-phonon scattering and randomly sampled four-phonon processes, after a fit of force constants to given forces (12 atoms, 810 three-phonon q-points): 3.8 min on 16 vCPUs (AMD EPYC).", "Together these used 11 vCPU-hours."]}}